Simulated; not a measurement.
{"formula": "Sr4SbI5", "space_group": "C2/m", "property": "Mössbauer parameters", "of": {"nucleus": "121Sb"}, "method": {"name": "r²SCAN+rVV10", "program": "dft", "known_error": "In our tests its isomer shifts missed 16 measured ones by 0.5 mm/s on average, and its quadrupole couplings missed 83 measured ones of various elements, three of them Sb's, by 10% in the median."}, "notes": ["The parameters are for atoms at rest. Velocities are for the γ ray of 37.13 keV. The coupling is eQVzz, for the ground level's tabulated quadrupole moment Q of −543 mb (Stone, IAEA, INDC(NDS)-0833, 2021).", "The isomer shift is against InSb, from the density at the nucleus by a straight line that is fitted to the measured shifts of 16 sites. In our tests that line put InSb itself at +0.47 mm/s, and not at zero. How well it ranks similar crystals hasn't been tested.", "Spin–orbit coupling is left out, which can move the gradients at and beside Sb and I. In our tests it moved some heavy elements' by next to nothing, and Bi's in Bi₂Se₃ by over half.", "The remaining notes are on the crystal's structure and ground state.", "The gap of a halide in r²SCAN+rVV10 is typically 25 to 35% too narrow, by our tests."], "values": {"sites": {"Sb": {"isomer_shift_mm_per_s": 1.61, "quadrupole_coupling_mm_per_s": -0.76, "Vzz_1e21_V_per_m2": 1.73, "asymmetry": 0.8, "Vzz_axis": "at 40° to its shortest bond (to Sr)"}}}, "structure": {"cell": {"a": 20.51, "b": 4.753, "c": 9.249, "beta": 105.79}, "sites": [["Sr", "4i", 0.1637, 0, 0.1038], ["Sr", "4i", 0.4959, 0, 0.7586], ["Sb", "2a", 0, 0, 0], ["I", "2c", 0, 0, 0.5], ["I", "4i", 0.3319, 0, 0.1535], ["I", "4i", 0.3281, 0, 0.6488]], "relaxed_in": "r²SCAN+rVV10", "starting_structure": "a calculated one from the Alexandria database"}, "ground_state": {"method": "r²SCAN+rVV10", "program": "dft", "energy_above_hull_meV_per_atom": 8, "magnetic_order": "none"}, "notes_on_the_results": {"notes": ["By Löwdin's projections, Sb's valence shell holds 1.47 s and 4.18 p electrons, of which the p orbital along the axis of Vzz holds 1.40 electrons, and the two across it 1.39 each on average. These counts move charge from anions to cations, so they compare only between sites with like neighbours, and to about 0.03 electron. In our tests an imbalance of under 0.2 electron followed the gradient poorly. In a few test crystals an s electron was worth about −19 mm/s of shift, and a p electron +1."]}, "run_times": {"this_property": ["r²SCAN+rVV10 single point with electric field gradients (10 atoms, 96 k-points): 10 s on 16 vCPUs (Intel Xeon).", "r²SCAN+rVV10 single point (10 atoms, 96 k-points): 15 s on 16 vCPUs (Intel Xeon).", "Together these used 6.7 vCPU-minutes."]}}